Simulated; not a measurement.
{"formula": "MoSbO5", "space_group": "P2_1/c", "property": "altermagnetism and spin splitting", "method": {"name": "r²SCAN+U (U = 2.7 eV on Mo)", "program": "dft", "known_error": "Its classing of a given order agreed with a second analysis for all 137 antiferromagnets in our tests, so it is as sure as the calculated order and structure."}, "notes": ["In the calculated order, spins are parallel out to 3.36 Å, and opposed in all of the Mo–Mo pairs at 3.90 Å and in half at 4.91 Å. The real crystal's pattern can be another.", "The values leave out spin–orbit coupling.", "The remaining notes are on the crystal's structure and ground state.", "The gap in r²SCAN+U may be too narrow, but a U on Mo or W can also open a gap in a crystal that is really a metal.", "r²SCAN+U can choose the wrong magnetic order, or give one to a crystal that really has none.", "A U can give moments to a compound with one d electron that really has none, as it does the metal SrVO₃, and VO₂, whose ions really pair."], "caution": "The crystal's structure or ground state is in some doubt; see the notes after the results.", "values": {"is_altermagnet": false, "largest_spin_moment_within_a_sphere_μB": 0.5, "best_other_order_less_best_altermagnet_meV_per_magnetic_atom": -4.1}, "structure": {"cell": {"a": 5.192, "b": 9.807, "c": 7.261, "beta": 108.63}, "sites": [["Mo", "4e", 0.0089, 0.0061, 0.2707], ["Sb", "4e", 0.425, 0.2436, 0.1174], ["O", "4e", 0.1359, 0.1055, 0.0908], ["O", "4e", 0.1648, 0.1015, 0.5116], ["O", "4e", 0.252, 0.6352, 0.8321], ["O", "4e", 0.3173, 0.5927, 0.2866], ["O", "4e", 0.3927, 0.1913, 0.8577]], "relaxed_in": "r²SCAN+U (U = 2.7 eV on Mo)", "starting_structure": "a calculated one from the Alexandria database"}, "ground_state": {"method": "r²SCAN+U", "program": "dft", "energy_above_hull_meV_per_atom": 89, "magnetic_order": "antiferromagnetic"}, "notes_on_the_results": {"notes": ["It isn't an altermagnet, since a translation takes one spin's atoms to the other's, which makes the two spins' bands the same at every k-point. Of the orders that were searched, the best altermagnet lies 4.1 meV per Mo higher. That compares the best order of each sort on the structure and k-points of the search's rougher runs, and so leaves out what each gains by relaxing.", "The remaining notes are on the crystal's structure and ground state.", "A U works against bonds between atoms of Mo or W, and favours moments in their place. In this crystal, atoms of Mo or W have moments, and their polyhedra share edges or faces. Not all such neighbours really bond. But if these do, their moments, their couplings and the gap may be false, and a form with shorter bonds may be more stable. An oxide may also seem much more stable than it is: of 36 with such moments, the U lowered the energy above the hull in 28, and by over 100 meV per atom in 11."]}}